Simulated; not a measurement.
{"formula": "AgGaGeS4", "space_group": "I-4", "property": "point defect", "of": {"defect": "Ga vacancy"}, "method": {"name": "HSE06 supercell at one k-point, with the atoms held where r²SCAN left them after a search in PBEsol, and corrected for its size", "program": "VASP 6.6.1, with our DFT code for the band gap and the permittivities, and pydefect 0.10.1 for the correction"}, "notes": ["Charges from +3 to −3 were calculated, in a supercell of 56 atoms whose images lie 11.5 Å apart. There, at one mean-value k-point, away from Γ, VASP relaxed 46 defect structures with PBEsol, and then, with r²SCAN, the best at each charge that the defect held. A relaxation stops, often at its first step in the second functional, once it is predicted to gain under 4 meV more in the first or 8 meV in the second, and that gain is counted. One that runs out of steps may have up to 50 meV left. The size correction (after Kumagai and Oba) uses a static permittivity of 8.4 to 8.8 by axis.", "At a charge of −1 or above, the vacancy's holes can bond the anions around it in many ways. So further starting structures brought those anions together, or moved one towards the empty site. The most promising new structures, if any, were also relaxed in r²SCAN, and count where it finds them clearly lower. A still lower one isn't ruled out.", "Only the nearest neighbours are listed, so longer bonds may be left out.", "The remaining notes are on the crystal's structure and ground state.", "r²SCAN puts Cu's and Ag's filled d levels too high, so such a compound's gap is typically 0.6 to 1.1 eV too narrow, and can close."], "caution": "Some of these results are doubtful; see the notes after them.", "values": {"host_band_gap_eV": 3.07, "stable_charges": null, "transition_levels": [{"charges": "+2/+1", "above_valence_band_eV": 0.4, "below_conduction_band_eV": 2.67}, {"charges": "+1/-1", "above_valence_band_eV": 1.18, "below_conduction_band_eV": 1.89}, {"charges": "-1/-3", "above_valence_band_eV": null, "below_conduction_band_eV": null}]}, "structure": {"cell": {"a": 5.737, "c": 9.675}, "sites": [["Ag", "2a", 0, 0, 0], ["Ga", "2b", 0, 0, 0.5], ["Ge", "2c", 0, 0.5, 0.25], ["S", "8g", 0.2187, 0.2435, 0.3646]], "relaxed_in": "r²SCAN", "starting_structure": "a calculated one from the Alexandria database"}, "ground_state": {"method": "r²SCAN", "program": "our DFT code", "energy_above_hull_meV_per_atom": 0, "magnetic_order": "none"}, "notes_on_the_results": {"notes": ["VASP then ran HSE06 on eight of the defect's structures and on the perfect cell, with the atoms held. Those are the states that were stable in r²SCAN or might become so, and the hybrid hasn't tested any other charge. The valence-band top is the perfect cell's highest level, moved by r²SCAN's step from its k-point to the true top, and the gap of 3.1 eV is HSE06's by our DFT code.", "A hybrid can put a charge's structures and spins in another order than r²SCAN does, and tends to favour bonds between anions. So any other one that r²SCAN had relaxed was to be repeated too, if by r²SCAN's differences of energy it would come within 0.2 eV of being stable in HSE06, or within 0.8 eV where it has more such bonds than r²SCAN's choice. That added two runs, at a charge of +2 and −1, but none of them changes the stable states.", "The level (+2/+1) lies 0.40 eV above the valence-band top and 2.67 eV below the conduction-band bottom. (+1/−1) lies 1.18 eV above the valence-band top and 1.89 eV below the conduction-band bottom. It takes more than one electron at once (negative U), and there the charge 0 lies 0.53 eV higher.", "Counting from the valence-band top, the study from r²SCAN's energies, in the same gap, has (+2/+1) at 0.53 eV; (+1/−1) at 1.15 eV; (−1/−2) at 1.81 eV; (−2/−3) at 2.02 eV. Not all of that study's levels are settled.", "At a charge of −3, its 4 nearest S (at first 2.29 Å away) move about 0.15 Å inwards. At a charge of −1, its 4 nearest S (at first 2.29 Å away) move by up to 0.1 Å outwards and 0.7 Å inwards, and two S have formed a bond of 2.07 Å. At a charge of +1, one S atom nearby moves 2.0 Å, into the empty site, and then has 2 S at 2.01 to 2.12 Å. At a charge of +2, with one unpaired electron and 74% of the atoms' spin on two S, one S atom nearby moves 2.2 Å, into the empty site, and then has 2 S at 2.01 to 2.11 Å.", "The study in r²SCAN has these doubts, which the hybrid hasn't tested. With the Fermi level at the valence-band top, Ge on Ga's site and a distant vacancy of Ge together cost 1.0 eV less, so there this vacancy may turn into such a pair. With the Fermi level at the conduction-band bottom, Ag on Ga's site and a distant vacancy of Ag together may cost less, so there this vacancy may turn into such a pair.", "HSE06 often makes so wide a gap too narrow, by a few tenths of an eV or, in the widest, by over 2 eV, so levels may lie further from one edge or both than is given, and one just inside the true gap may be missed.", "Separate calculations, on this crystal or similar ones, suggest that, at a charge of −1, −2 or −3, the vacancy may have a lower structure than this search found, in which an atom of another element has left its own site for the empty one. So the values that this is estimated to change most aren't given, and others may be off by some tenths of an eV. The other values and notes are for the structures that were found, which may persist behind a barrier that wasn't calculated.", "The remaining notes are on the crystal's structure and ground state.", "Learned potentials relaxed some other structures of this formula and put them higher, and DFT didn't calculate them, so one may still be lower."], "on_the_method": {"known_error": "This sort of defect wasn't checked systematically, but donors' levels deeper than 0.1 eV were 0.3 eV from measured ones on average, and anion vacancies' 0.5 eV."}}, "run_times": {"this_property": ["Our DFT code, r²SCAN single point (7 atoms, 4×4×4 k-mesh): 5 s on 4 vCPUs (AMD EPYC).", "Our DFT code, HSE06 single point with band energies (7 atoms, 4×4×4 k-mesh, bands at 3 k-points): 47 s on 16 vCPUs (AMD EPYC).", "Our DFT code, r²SCAN single point with band energies (7 atoms, 5×5×5 k-mesh, bands at 4 k-points): 8 s on 4 vCPUs (AMD EPYC).", "Our DFT code, r²SCAN DFPT Γ-point phonons, permittivity and Born charges with their ground state (7 atoms, 5×5×5 k-mesh, further k-points of its own for the field's response): 24 s on 16 vCPUs (AMD EPYC).", "pydefect, finite-size charge corrections, 68 runs: 1 to 5 s each on 4 vCPUs, summing to 2.5 min.", "Its runs, timed or not, include those on the perfect crystal, and the semilocal search for the defect's structures."]}}